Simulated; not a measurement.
{"material": "amorphous Ti₀.₈Y₀.₂O₁.₆₃N₀.₁₈ on 4H-SiC", "family": "amorphous insulators on GaN and silicon carbide", "design": {"channel": "4H-SiC", "host": "Ti", "guest": "Y", "share": 0.2, "nitrogen": 0.1}, "what": "one cell of amorphous Ti₀.₈Y₀.₂O₁.₆₃N₀.₁₈", "formula": "Ti30Y7N7O60", "method": "Quenched from the melt with the learned potential PET-MAD, which also gave the vibrations, and relaxed with its cell in r²SCAN (our DFT code). The gap with vibrations is from one snapshot, so its difference from the gap at rest is noisy. A gap is at Γ. It passes over one filled level for every 20 anions, and up to as many empty ones that are spread over fewer than ten atoms. The optical permittivity is from r²SCAN in VASP.", "check_against_measurements": {"summary": "Barriers for holes were compared with 18 photoemission values from three groups, mostly of simple oxides on GaN. A change of insulator within one group's values was 0.63 eV off, against 1.03 eV for predicting no change, but among the metal oxides alone it was hardly better than predicting no change. Barriers for electrons failed the same check (1.6 eV off, no better than no change), and oxynitrides, the interface's own dipole and the other properties are unchecked.", "properties": {"barrier for holes": {"bar": "missed, with an error in a change of 0.63 eV, where 0.5 was allowed and predicting no change gives 1.03", "least_change_taken_as_resolved": "0.65 eV"}}, "failed": {"barrier for electrons": "an error in a change of 1.63 eV, against a bar of 0.50 and 1.60 for predicting no change"}}, "known_limit": "Against 12 measured cases on GaN and SiC, ten of this method's conduction edges were within about 0.8 eV, as often high as low. MgO's was about 3 eV too low, and that of an oxide of Al and Ti 1.5 eV too high. So a change in the barrier for electrons between insulators was no better than predicting none.", "caveats": ["By our own rule, a cell is partly crystallised if its cations' strongest Bragg peak is over half a perfect crystal's. Glassy ones have 0.15 to 0.4 of it, and some lie between.", "The hybrid's gaps of these glasses can miss those of real films by about 2 eV either way. Silica's is 9.9 eV against a measured 8.9 (Afanas'ev and Stesmans, 2000), and MgO's barriers on GaN are 2.3 eV for holes and 0.1 for electrons, against a measured 1.2 and 2.8 (Supardan and colleagues, 2019)."], "quench_ps": 13.8, "partly_crystallised": false, "gap_ev": {"r2scan": 2.878, "hse06": 3.906, "dielectric_dependent_pbe0": 4.181, "dielectric_dependent_pbe0_with_vibrations": 4.112}, "cations": {"Ti": {"anions_around": 5.7, "median_bond_angstrom": 1.959}, "Y": {"anions_around": 7.286, "median_bond_angstrom": 2.372}}, "largest_force_left_ev_angstrom": 0.052, "structure_from_learned_potential": {"lattice_angstrom": [[10.918, 0.0, 0.0], [0.0, 10.918, 0.0], [0.0, 0.0, 10.918]], "sites_fractional": [["O", 0.1086, 0.8295, 0.5364], ["O", 0.1231, 0.8233, 0.2485], ["Ti", 0.4948, 0.7626, 0.4219], ["O", 0.1684, 0.4092, 0.7563], ["Ti", 0.7115, 0.522, 0.0274], ["Y", 0.909, 0.4765, 0.2865], ["O", 0.5823, 0.9745, 0.1345], ["O", 0.5846, 0.66, 0.9873], ["Y", 0.3522, 0.9084, 0.6851], ["O", 0.3087, 0.1601, 0.2598], ["O", 0.8018, 0.092, 0.1892], ["O", 0.0122, 0.8766, 0.765], ["Ti", 0.7745, 0.7273, 0.3196], ["O", 0.806, 0.4076, 0.1254], ["O", 0.098, 0.3875, 0.3175], ["Ti", 0.3292, 0.7088, 0.9141], ["Ti", 0.1933, 0.2933, 0.2074], ["O", 0.4258, 0.1931, 0.4628], ["Ti", 0.5328, 0.062, 0.5007], ["O", 0.087, 0.5052, 0.5437], ["Ti", 0.1027, 0.8735, 0.9319], ["O", 0.4537, 0.5869, 0.3957], ["Ti", 0.5118, 0.969, 0.9825], ["Ti", 0.7752, 0.6133, 0.5583], ["O", 0.1867, 0.3465, 0.0535], ["Ti", 0.4444, 0.1627, 0.8113], ["O", 0.6032, 0.722, 0.2633], ["O", 0.5325, 0.3662, 0.7148], ["Y", 0.0006, 0.9881, 0.2117], ["O", 0.8197, 0.8833, 0.2944], ["O", 0.3572, 0.9778, 0.4834], ["Y", 0.4112, 0.4196, 0.0498], ["O", 0.0873, 0.2042, 0.8412], ["Ti", 0.1876, 0.6849, 0.1904], ["O", 0.9397, 0.6419, 0.6683], ["O", 0.7566, 0.2453, 0.7085], ["Ti", 0.9455, 0.6456, 0.0359], ["Ti", 0.6837, 0.0016, 0.2624], ["O", 0.5226, 0.2612, 0.1293], ["O", 0.9674, 0.0864, 0.474], ["O", 0.0611, 0.5538, 0.9417], ["Ti", 0.894, 0.7469, 0.8081], ["Ti", 0.0366, 0.9713, 0.6189], ["O", 0.3272, 0.2438, 0.6934], ["Ti", 0.0499, 0.6673, 0.5096], ["O", 0.8153, 0.4489, 0.6087], ["N", 0.931, 0.3885, 0.8315], ["Ti", 0.9195, 0.2134, 0.8063], ["N", 0.5134, 0.0518, 0.6724], ["O", 0.3345, 0.3839, 0.2538], ["N", 0.657, 0.4027, 0.9256], ["N", 0.9063, 0.667, 0.4277], ["Y", 0.7055, 0.029, 0.7642], ["Ti", 0.4916, 0.7014, 0.1334], ["O", 0.4647, 0.7495, 0.7881], ["O", 0.372, 0.7689, 0.5299], ["N", 0.9549, 0.7994, 0.9753], ["O", 0.059, 0.1791, 0.2471], ["O", 0.7097, 0.0858, 0.531], ["Ti", 0.4728, 0.2417, 0.2852], ["O", 0.1919, 0.7493, 0.0273], ["O", 0.5965, 0.1307, 0.3268], ["O", 0.5559, 0.3619, 0.3677], ["Ti", 0.8319, 0.1861, 0.5564], ["Ti", 0.622, 0.7175, 0.827], ["N", 0.1761, 0.0481, 0.6534], ["O", 0.4228, 0.819, 0.0254], ["O", 0.5763, 0.9183, 0.4082], ["O", 0.5668, 0.5193, 0.1533], ["O", 0.5832, 0.1237, 0.9125], ["Ti", 0.2759, 0.114, 0.4242], ["O", 0.1842, 0.2471, 0.4882], ["Ti", 0.164, 0.2173, 0.683], ["Ti", 0.9736, 0.4475, 0.6726], ["O", 0.0566, 0.5884, 0.1766], ["Ti", 0.2416, 0.843, 0.3977], ["N", 0.8144, 0.6229, 0.9184], ["Ti", 0.6821, 0.4087, 0.755], ["O", 0.7588, 0.8154, 0.7428], ["O", 0.1889, 0.6576, 0.3874], ["O", 0.6667, 0.7209, 0.4907], ["Ti", 0.582, 0.5129, 0.3244], ["O", 0.0954, 0.9949, 0.0349], ["O", 0.3918, 0.297, 0.8986], ["Ti", 0.0267, 0.2328, 0.405], ["O", 0.3504, 0.4977, 0.6136], ["O", 0.3515, 0.5412, 0.8806], ["O", 0.2358, 0.8018, 0.816], ["O", 0.6241, 0.8896, 0.8976], ["O", 0.8309, 0.1376, 0.9197], ["O", 0.1646, 0.9962, 0.3696], ["O", 0.3487, 0.6134, 0.1237], ["Ti", 0.0929, 0.3975, 0.905], ["O", 0.9962, 0.2788, 0.6243], ["O", 0.3717, 0.7988, 0.2916], ["Ti", 0.3616, 0.4191, 0.7479], ["O", 0.3748, 0.0244, 0.8788], ["O", 0.6662, 0.5904, 0.7111], ["O", 0.8254, 0.6458, 0.1784], ["Y", 0.2712, 0.476, 0.4376], ["O", 0.7359, 0.5307, 0.3904], ["O", 0.874, 0.2964, 0.4143], ["Y", 0.7138, 0.231, 0.0559], ["O", 0.8991, 0.0714, 0.6871]]}, "structure_after_r2scan": {"lattice_angstrom": [[11.006, 0.458, 0.388], [0.458, 11.109, 0.068], [0.388, 0.068, 10.705]], "sites_fractional": [["O", 0.0723, 0.8146, 0.524], ["O", 0.1231, 0.8317, 0.2485], ["Ti", 0.4852, 0.8026, 0.4125], ["O", 0.14, 0.4125, 0.7496], ["Ti", 0.7016, 0.5277, 0.0363], ["Y", 0.892, 0.476, 0.2932], ["O", 0.5845, 0.001, 0.1412], ["O", 0.5568, 0.6509, 0.9909], ["Y", 0.3746, 0.9186, 0.6919], ["O", 0.3343, 0.143, 0.2672], ["O", 0.8164, 0.1037, 0.1815], ["O", 0.0244, 0.8729, 0.7551], ["Ti", 0.753, 0.7567, 0.3225], ["O", 0.8029, 0.413, 0.127], ["O", 0.0833, 0.3714, 0.2961], ["Ti", 0.3571, 0.7177, 0.9064], ["Ti", 0.1951, 0.2731, 0.1914], ["O", 0.4294, 0.182, 0.475], ["Ti", 0.5584, 0.0654, 0.5057], ["O", 0.0646, 0.4895, 0.51], ["Ti", 0.1037, 0.8636, 0.9202], ["O", 0.4343, 0.6149, 0.3839], ["Ti", 0.5113, 0.9689, 0.9978], ["Ti", 0.7356, 0.6017, 0.548], ["O", 0.1583, 0.3106, 0.0402], ["Ti", 0.4503, 0.1623, 0.8234], ["O", 0.591, 0.7459, 0.2576], ["O", 0.5458, 0.3903, 0.7027], ["Y", 1.0, 0.9956, 0.206], ["O", 0.8319, 0.8832, 0.2628], ["O", 0.426, 0.9661, 0.4828], ["Y", 0.4328, 0.4355, 0.0446], ["O", 0.0881, 0.1989, 0.8333], ["Ti", 0.1664, 0.6859, 0.1798], ["O", 0.9752, 0.6306, 0.6812], ["O", 0.7616, 0.2453, 0.7018], ["Ti", 0.9256, 0.6454, 0.0432], ["Ti", 0.6952, 0.016, 0.254], ["O", 0.5415, 0.2754, 0.1391], ["O", 0.9829, 0.0837, 0.4628], ["O", 0.0311, 0.5312, 0.9606], ["Ti", 0.9151, 0.7545, 0.7965], ["Ti", 0.0606, 0.977, 0.5914], ["O", 0.3318, 0.2517, 0.7055], ["Ti", 0.0225, 0.6565, 0.5049], ["O", 0.8216, 0.4588, 0.6188], ["N", 0.9124, 0.3743, 0.8329], ["Ti", 0.9257, 0.2041, 0.7951], ["N", 0.5284, 0.0618, 0.6809], ["O", 0.3226, 0.3674, 0.2246], ["N", 0.6516, 0.4126, 0.9322], ["N", 0.867, 0.6672, 0.4408], ["Y", 0.7187, 0.0251, 0.7705], ["Ti", 0.4673, 0.7058, 0.1578], ["O", 0.4807, 0.7681, 0.7924], ["O", 0.3389, 0.7836, 0.5276], ["N", 0.9577, 0.7865, 0.9659], ["O", 0.0934, 0.1541, 0.2603], ["O", 0.7314, 0.072, 0.5341], ["Ti", 0.4684, 0.2426, 0.2885], ["O", 0.1928, 0.7386, 0.0156], ["O", 0.6133, 0.1477, 0.3378], ["O", 0.481, 0.3807, 0.3838], ["Ti", 0.8398, 0.1767, 0.5495], ["Ti", 0.648, 0.7175, 0.8444], ["N", 0.197, 0.0513, 0.6408], ["O", 0.4189, 0.8297, 0.0422], ["O", 0.629, 0.9151, 0.393], ["O", 0.5634, 0.5269, 0.1731], ["O", 0.5849, 0.1226, 0.9185], ["Ti", 0.299, 0.0961, 0.4345], ["O", 0.2012, 0.2468, 0.4782], ["Ti", 0.1789, 0.2182, 0.6748], ["Ti", 0.9794, 0.4437, 0.6704], ["O", 0.0314, 0.6048, 0.1868], ["Ti", 0.2262, 0.8099, 0.4071], ["N", 0.7924, 0.637, 0.9269], ["Ti", 0.6932, 0.4119, 0.7574], ["O", 0.7724, 0.8147, 0.7377], ["O", 0.1755, 0.6467, 0.3794], ["O", 0.6205, 0.7127, 0.4912], ["Ti", 0.5588, 0.512, 0.3451], ["O", 0.0853, 0.9871, 0.0196], ["O", 0.4018, 0.3121, 0.9014], ["Ti", 0.0412, 0.2411, 0.4091], ["O", 0.3303, 0.4855, 0.6047], ["O", 0.3619, 0.5526, 0.87], ["O", 0.2539, 0.8177, 0.8149], ["O", 0.6329, 0.8864, 0.9128], ["O", 0.8334, 0.1262, 0.9091], ["O", 0.1904, 0.975, 0.421], ["O", 0.3354, 0.6126, 0.1445], ["Ti", 0.0693, 0.3803, 0.9036], ["O", 0.005, 0.2719, 0.6139], ["O", 0.3688, 0.8158, 0.289], ["Ti", 0.3787, 0.4228, 0.7435], ["O", 0.3808, 0.0325, 0.8932], ["O", 0.6626, 0.5964, 0.7196], ["O", 0.8006, 0.6463, 0.193], ["Y", 0.2719, 0.4671, 0.4214], ["O", 0.7096, 0.4992, 0.4145], ["O", 0.8771, 0.292, 0.4152], ["Y", 0.7264, 0.2398, 0.0493], ["O", 0.9161, 0.0656, 0.6786]]}, "run_times": ["r²SCAN and HSE06 on the channel's crystal in our DFT code (8 atoms): 8 s on 16 vCPUs (Intel Xeon).", "melt, quench and vibrations of the glass with PET-MAD, 6 runs (104 atoms): 1,960 to 2,512 s each on 4 vCPUs (AMD EPYC).", "r²SCAN relaxation of the glass in our DFT code, 6 runs (104 atoms): 264 to 847 s each on 16 vCPUs (Intel Xeon).", "levels of the glass in our DFT code, once with HSE06 and twice with dielectric-dependent PBE0, 6 runs (104 atoms): 392 to 1,032 s each on 16 vCPUs (Intel Xeon).", "melt and quench of the insulator on the channel with PET-MAD, 10 runs (278 atoms): 1,164 to 3,029 s each on 16 vCPUs (AMD EPYC).", "r²SCAN relaxation of the stack in our DFT code, 10 runs (374 atoms): 220 to 716 s each on 16 vCPUs (Intel Xeon)."]}